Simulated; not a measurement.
{"fragment": "Nb(CH3)", "formula": "NbCH3", "covered_by": "Si*, 15 in the cell, or 9.8 a nm²", "face": "NbSi₂(10-12)", "about": "Part of a network of reactions for the thermal atomic layer deposition of NbSi2 on itself. The slab was cut from the crystal at rev-vdW-DF2's lattice (a = 4.810, c = 6.607 Å), and is 7.6 Å thick, with its lowest 52% of atoms held and Si outermost. In rev-vdW-DF2 it had the lowest surface energy, by only 1 to 3%, of 24 endings of 6 low-index faces that aren't polar, each in its smallest cell, at chemical potentials midway between those of the film's equilibria with its two neighbouring solids. In rev-vdW-DF2's tests of this slab with Cl, CO and an adatom, a finer k-mesh than the energies' moved an energy of adsorption by up to 0.006 eV (0.5%), a wider cell (where the site was the same) by 0.01 eV (1.0%), and more held layers by 0.03 eV (2.5%), where the percentages are of those energies' mean size.", "method": "Plane-wave PAW DFT in our DFT code. rev-vdW-DF2 made the structures and vibrations, from starts that learned potentials proposed, and r²SCAN+rVV10, optB88-vdW and RPBE are single points on those structures. optB88-vdW is close kin to rev-vdW-DF2, so their agreement shows little. RPBE has no dispersion, so it binds large fragments too weakly, to the slab and to each other. A star marks what is adsorbed. Energies are electronic, with no zero-point energy unless they say so. PET-MAD ran with D3 dispersion. The slab is Nb27Si60, with its lowest 45 atoms held, in a cell of 1.53 nm² by 25 Å, with a dipole correction. Its k-mesh is 2×2 shifted for structures and 3×3 shifted for energies, which are extrapolated from a Gaussian smearing of 0.2 eV. Each energy had a search for lower electronic states. rev-vdW-DF2's also tested for a magnet, and the other methods have spin only where it found one. In a bond or a structure the slab's atoms are marked (s) and the layer's (l), and z is from the slab's highest atom under the layer alone. Atoms count as bonded within 1.22 times the sum of their covalent radii plus 0.1 Å, and hollows of different stacking aren't told apart. Wavenumbers are with the slab held still, so by the reduced mass the stretch of a bond to one of its atoms is too low, by up to about half where that atom is much the lighter. The layer is held still too, so the stretch of a heavy atom's bond to one of its light atoms can be several times too low. The layer serves as the surface. Its atoms stay near their places in the lowest arrangement found in which all touch the slab, and none of the slab's moves by over about 1.8 Å. Each energy is taken against that layer alone. Whatever the equation names is added to the whole layer. Whether such a layer would form, or last at a process's temperature, isn't tested here.", "the_layer_alone_in_rev-vdW-DF2": {"copies_by_their_bonds": {"Si to 1 Nb and 1 Si": 6, "Si to 1 Nb and 2 Si": 4, "Si to 2 Nb and 3 Si": 2, "Si to 2 Nb and 1 Si": 1, "Si to 2 Nb and 2 Si": 1, "Si to 1 Nb and 3 Si": 1}, "contacts_of_bonding_length_between_copies": {"Si–Si": 16}, "it_rebuilds_the_face": "It moves atoms of the slab by up to about 0.8 Å."}, "known_errors": ["Against 9 binding energies of H, O and small molecules on Ru, Rh and Ir, derived from measurements, the mean absolute error was 0.33 eV (29% of the mean size) in rev-vdW-DF2, 0.49 (43%) in r²SCAN+rVV10, 0.33 (29%) in optB88-vdW and 0.29 (25%) in RPBE. In rev-vdW-DF2, all of them were too strong. RPBE's error is mostly that of NH₃ and two alkanes, which it binds too weakly or not at all. In rev-vdW-DF2, 7 differences between them of over 0.2 eV (0.61 on average) were 25% off, and 100% had the right sign. So rev-vdW-DF2 missed our pass mark (0.2 eV and 25%, with differences under 50% off and 85% right in sign). Trends between faces are barely tested. No measured case had a halogen, a precursor or a large ligand, or was on Mo or a compound.", "In all 26 whole reactions that were checked against tabulated enthalpies (of metal halides, carbonyls and RuO₄), all four methods put the way from the gaseous precursor to the film too far uphill, by a mean 1.6 to 1.9 eV a molecule (47% to 57% of the mean size). Their spread doesn't show this error, and how it's shared among the steps is unknown.", "That check is of clean faces. Among spectators only two values were checked, water's binding among O on Ru and CO's barrier to burning among O on Rh (with 0.44 of a layer, against the measured 0.5), and the mean absolute error was 0.18 eV (20% of the mean size) in rev-vdW-DF2, 0.33 (37%) in r²SCAN+rVV10, 0.18 (21%) in optB88-vdW and 0.27 (30%) in RPBE. These are too few for a pass.", "A lower arrangement may exist. A fragment that is no step's reactant has seldom had such a start.", "Of 161 random states and tops on covered faces, a search twice as long from another seed found one lower by over 0.1 eV for 29 (18%), by 1.12 eV at most, and only a higher one for 25. It found one for 1 of the 2 that had none.", "In 14 random cases with no spin in the narrower cells, VASP's r²SCAN+rVV10 gave the saddles' heights over their two ends within 0.008 eV of this program's on average (1.0% of their mean size), and 0.04 eV at worst."], "search": "The learned potential PET-MAD relaxed 40 starts, and then 16 changes to the lowest. Another learned potential relaxed the lowest again, with more starts. DFT relaxed 3 of the proposed structures.", "reaction": "Nb(solid) + CH4(g) → Nb(CH3)* + 0.5 H2(g)", "its_energy_eV": {"covered": {"rev-vdW-DF2": -0.37, "r²SCAN+rVV10": -0.66, "optB88-vdW": -0.33, "RPBE": -0.21, "range": "0.45 eV, 115% of their mean size (0.33 eV without RPBE)", "signs": "agree"}, "clean": {"rev-vdW-DF2": 0.32, "r²SCAN+rVV10": 0.13, "optB88-vdW": 0.33, "RPBE": 0.34}}, "rise_from_the_clean_face_eV": {"rev-vdW-DF2": -0.69, "r²SCAN+rVV10": -0.79, "optB88-vdW": -0.66, "RPBE": -0.56, "range": "0.23 eV, 34% of their mean size (0.13 eV without RPBE)", "signs": "agree"}, "in_rev-vdW-DF2": {"bonded": "Nb to 1 Nb and 7 Si", "bonded_on_the_clean_face": "Nb to 2 Nb and 5 Si", "bonds_to_the_slab_Å": {"Nb1–Si(l)": [2.56, 2.62, 2.72, 2.73, 2.84], "Nb1–Si(s)": [2.66, 2.98], "Nb1–Nb(s)": [3.35]}, "own_bonds_Å": {"Nb1–C2": 2.16, "C2–H3": 1.12, "C2–H4": 1.1, "C2–H5": 1.1}, "bader_charge_e": 0.72, "bader_charges_e": {"Nb1": 1.15, "C2": -0.45, "H3": -0.01, "H4": 0.02, "H5": 0.01}, "work_function_eV": {"the_layer_alone": 4.77, "with_it": 4.7}, "wavenumbers_cm-1": "59 85 133 139 185 199 305 399 530 1092 1323 1363 2801 2956 3033", "structure_Å": "Nb1 0.00 0.00 1.74; C2 -0.44 0.65 3.75; H3 -0.35 -0.37 4.20; H4 -1.42 1.07 4.04; H5 0.36 1.28 4.19; Nb(s) -0.67 -1.16 -1.32; Si(s) 0.35 1.23 -0.58; Si(s) 1.57 -1.78 -0.06; Si(l) 2.69 -0.90 1.81; Si(l) -0.85 -2.36 1.00; Si(l) -1.06 2.38 0.96; Si(l) 2.29 1.22 0.92; Si(l) -2.28 0.02 0.58"}, "run_times": ["a search for a fragment's layers with the learned potential PET-MAD (120 atoms): 4,608 s on 16 vCPUs (AMD EPYC).", "anneals by molecular dynamics, and relaxations with a learned potential, and not DFT (102 atoms): 87 s on one shared H100.", "relaxations with a learned potential, and not DFT, 2 runs (102 to 107 atoms): 1 to 11 s each on one shared H100.", "rev-vdW-DF2 relaxation of a slab in our DFT code, 8 runs (102 to 107 atoms): 68 to 372 s each on 16 vCPUs (AMD EPYC, Intel Xeon).", "rev-vdW-DF2 single point on a slab in our DFT code, with a search for lower electronic states, 4 runs (102 to 107 atoms): 35 to 488 s each on 16 vCPUs (AMD EPYC, Intel Xeon).", "a search for a fragment's poses with the learned potential PET-MAD (107 atoms): 371 s on 16 vCPUs (AMD EPYC).", "r²SCAN+rVV10 single point on a slab in our DFT code, with a search for lower electronic states, 2 runs (102 to 107 atoms): 137 to 408 s each on 16 vCPUs (AMD EPYC, Intel Xeon).", "optB88-vdW single point on a slab in our DFT code, with a search for lower electronic states, 2 runs (102 to 107 atoms): 40 to 124 s each on 16 vCPUs (AMD EPYC, Intel Xeon).", "RPBE single point on a slab in our DFT code, with a search for lower electronic states, 2 runs (102 to 107 atoms): 26 to 43 s each on 16 vCPUs (AMD EPYC).", "rev-vdW-DF2 force constants of an adsorbate by finite differences in our DFT code (107 atoms): 854 s on 16 vCPUs (Intel Xeon)."]}